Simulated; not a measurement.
{"formula": "Y4PdSn3", "space_group": "Pmm2", "property": "relaxed structure and formation energy", "method": {"name": "r²SCAN", "program": "dft", "known_error": "On alloys and other crystals with few anions or none in our tests, it missed measured formation enthalpies by 0.05 eV per atom and volumes by 1.5% on average. Its competing phases and elements may have used any of our builds. Put on one zero, their energies agreed within 0.13 meV per atom in nine of ten, but about one magnetic run in fifty ended in another state."}, "notes": ["The values with spin–orbit coupling rest on a further run, with no atom moved. All the others leave it out.", "The hull is built from a list of measured and predicted phases of these elements, in the same method. Most of those were relaxed by a learned potential and then loosely by DFT, which in a few left the potential's cell as it was.", "In our tests the cohesive energies of 22 transition metals missed by 0.4 eV per atom on average, and a compound carries its elements' errors in proportion.", "The states at the Fermi level are averaged over about 0.1 eV.", "A label such as Y1 counts that element's sites, in the structure's order.", "The formation energy is relative to hcp Y (ferromagnetic in r²SCAN, unlike the real metal; the moments lower that metal by about 40 meV per Y atom), fcc Pd (ferromagnetic in r²SCAN, unlike the real metal; the moments lower that metal by about 10 meV per Pd atom) and grey Sn.", "Our list of phases has no other structure of this formula, so none was compared.", "r²SCAN puts grey tin, the reference for Sn, about 0.1 eV per atom too far below white tin, the metal (against the real difference in Mehl et al., arXiv:2010.07168). So a metal's formation energy can be about 0.1 eV too high for each Sn atom, as our fit to measured intermetallics also finds, with a wide scatter. That changes its energy above the hull only where elemental Sn is a competing phase."], "caution": "Some of these results are doubtful; see the notes after them.", "values": {"formation_energy_eV_per_atom": -0.834, "energy_above_hull_meV_per_atom": 84, "cohesive_energy_eV_per_atom": 4.63, "band_gap_eV": 0.0, "states_at_fermi_level_per_eV_per_atom": 0.62, "unenhanced_sommerfeld_coefficient_mJ_per_K2_per_mol_of_atoms": 1.46, "density_g_per_cm3": 6.41, "volume_Å3_per_atom": 26.5, "magnetic_order": "none", "formation_energy_with_spin_orbit_eV_per_atom": -0.835, "band_gap_with_spin_orbit_eV": 0.0, "states_at_fermi_level_with_spin_orbit_per_eV_per_atom": 0.62, "dimensions_of_bonding": 3, "is_polar": true, "nearest_neighbours_Å": {"Pd–Sn": 2.87, "Y–Pd": 2.96, "Sn–Sn": 3.01, "Y–Sn": 3.11}, "neighbours": {"Y1": "1 Pd at 2.96 Å and 6 Sn (4 at 3.15 and 2 at 3.51 Å)", "Y2": "5 Sn (4 at 3.11 and 1 at 3.15 Å), 2 Pd at 3.21 Å and 2 Y at 3.66 Å", "Y3": "7 Sn (4 at 3.11, 1 at 3.15 and 2 at 3.36 Å)", "Y4": "4 Pd at 3.12 Å, 3 Sn (1 at 3.12 and 2 at 3.24 Å) and 2 Y at 3.66 Å", "Pd": "2 Sn at 2.87 Å and 7 Y (1 at 2.96, 4 at 3.12 and 2 at 3.21 Å)", "Sn1 and Sn3": "2 Sn at 3.01 Å and 7 Y at 3.11 to 3.51 Å", "Sn2": "2 Pd at 2.87 Å and 7 Y (4 at 3.11, 1 at 3.15 and 2 at 3.24 Å)"}, "lowest_mixture_of_other_formulas": [{"formula": "Y4Sn3", "space_group": "I-43d", "share_of_atoms": 0.438, "formation_energy_eV_per_atom": -0.887, "structure_is_by_analogy": true}, {"formula": "Y3PdSn2", "space_group": "Pnma", "share_of_atoms": 0.375, "formation_energy_eV_per_atom": -0.92, "structure_is_from": "Alexandria"}, {"formula": "YPdSn", "space_group": "Pnma", "share_of_atoms": 0.188, "formation_energy_eV_per_atom": -0.989, "structure_is_from": "the Materials Project"}], "energy_above_that_mixture_meV_per_atom": 84}, "structure": {"cell": {"a": 4.367, "b": 4.308, "c": 11.271}, "sites": [["Y", "1a", 0, 0, 0], ["Y", "1b", 0, 0.5, 0.526], ["Y", "1c", 0.5, 0, 0.2922], ["Y", "1d", 0.5, 0.5, 0.7865], ["Pd", "1a", 0, 0, 0.7373], ["Sn", "1b", 0, 0.5, 0.2463], ["Sn", "1c", 0.5, 0, 0.5714], ["Sn", "1d", 0.5, 0.5, 0.0631]], "relaxed_in": "r²SCAN", "before_relaxation": {"source": "a guess, made by putting other elements into a known structure and scaling its cell", "space_group": "Pmm2", "cell": {"a": 4.13, "b": 4.48, "c": 11.42}, "sites": [["Y", "1a", 0, 0, 0], ["Y", "1b", 0, 0.5, 0.4981], ["Y", "1c", 0.5, 0, 0.2819], ["Y", "1d", 0.5, 0.5, 0.7768], ["Pd", "1a", 0, 0, 0.7065], ["Sn", "1b", 0, 0.5, 0.2058], ["Sn", "1c", 0.5, 0, 0.5689], ["Sn", "1d", 0.5, 0.5, 0.0739]]}}, "notes_on_the_results": {"notes": ["DFT reaches this structure both by itself and after a learned potential has taken the relaxation's first steps. No distortion of lower symmetry was looked for, except any that an order of spins or orbitals brings, so the crystal may be unstable against one.", "The crystal's relaxation moved far from the starting structure.", "No lower state came from starting with parallel or opposed spins."]}, "run_times": {"relaxation_and_ground_state": ["The learned potential PET-MAD, first guess at the structure, which DFT may not use (8 atoms): 11 s on 4 vCPUs (AMD EPYC).", "r²SCAN single point, 14 runs (8 atoms): from 11 s (168 k-points, light settings) to 39 s (168 k-points, spin-polarised, light settings) on 4 vCPUs (AMD EPYC), summing to 6.5 min.", "r²SCAN relaxation, 4 runs (8 atoms): from 15 s (384 k-points, 4 steps) to 30 s (72 k-points, spin-polarised, 7 steps) on 16 vCPUs (AMD EPYC), summing to 79 s.", "r²SCAN single point with band energies (8 atoms, 200 k-points, bands at 207 k-points): 12 s on 16 vCPUs (AMD EPYC).", "r²SCAN single point with density of states (8 atoms, 96 k-points, 768-point k-mesh for the density of states): 31 s on 4 vCPUs (AMD EPYC).", "r²SCAN+SOC single point with density of states (8 atoms, 96 k-points, 768-point k-mesh for the density of states): 29 s on 16 vCPUs (AMD EPYC).", "Together these used 61 vCPU-minutes."]}}